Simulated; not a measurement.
{"material": "amorphous Al₇₅Hf₁₀Zr₁₀Si₅ oxide", "nominal_atomic_percent": {"Al": 28.57, "Hf": 3.81, "O": 61.9, "Si": 1.9, "Zr": 3.81}, "how_its_cells_were_made": "The learned potential PET-MAD-S 1.6 cooled 6 melts of about 98 atoms (starting temperature 3200 to 3500 K) at 70 to 76 K/ps, with its pressure corrected to DFT's, to 45% of their starting temperature, and then to 300 K in a few ps. VASP, in r²SCAN+rVV10 without spin, then relaxed each glass's atoms and volume at 0 K. Springs kept the hot anions from pairing. So fast a quench leaves more disorder than a real glass has, and the composition may really crystallise or unmix.", "cell": "Number 1 of 6. One cell's values scatter about the glass's.", "atoms_in_the_cell": {"Al": 28, "Hf": 4, "O": 62, "Si": 2, "Zr": 4}, "structure": {"method": "A learned potential's quench, last relaxed in r²SCAN+rVV10 by our DFT code.", "cubic_cell_side_angstrom": 10.576, "positions_angstrom": {"Al": [[4.21, 0.68, 1.01], [9.85, 6.68, 6.8], [2.0, 7.28, 1.37], [9.92, 8.98, 8.2], [5.18, 0.01, 8.9], [6.56, 1.25, 2.93], [6.15, 10.21, 5.97], [0.6, 1.09, 7.95], [9.25, 0.77, 6.01], [9.41, 4.06, 5.22], [7.31, 2.58, 6.51], [2.51, 5.69, 6.62], [0.84, 5.74, 3.63], [4.1, 5.95, 9.59], [7.27, 2.44, 9.49], [9.71, 0.22, 2.96], [2.0, 10.05, 9.76], [0.11, 8.85, 4.97], [5.43, 4.92, 7.09], [4.77, 9.6, 3.45], [1.59, 6.82, 9.04], [6.48, 5.31, 0.37], [8.9, 6.56, 3.79], [1.96, 9.83, 2.75], [4.87, 3.24, 10.04], [0.44, 4.39, 7.94], [10.2, 2.08, 10.18], [10.51, 8.85, 0.39]], "Hf": [[6.23, 4.57, 3.94], [3.94, 6.91, 4.3], [9.94, 5.33, 0.62], [7.36, 7.65, 9.36]], "O": [[5.73, 6.59, 9.89], [6.56, 6.31, 7.38], [8.98, 7.39, 8.18], [0.12, 2.72, 8.56], [4.82, 10.35, 7.19], [7.35, 0.81, 6.43], [4.39, 5.23, 3.23], [0.79, 0.59, 2.81], [2.63, 7.99, 2.85], [3.3, 1.41, 5.53], [1.68, 9.57, 4.65], [7.11, 8.26, 0.84], [9.5, 10.19, 4.65], [0.93, 6.28, 7.36], [9.5, 9.63, 1.63], [4.21, 8.9, 5.01], [3.15, 6.48, 8.15], [4.69, 4.34, 8.59], [8.52, 6.89, 5.6], [6.56, 9.6, 9.36], [9.07, 9.11, 9.86], [1.64, 9.33, 0.92], [1.84, 5.52, 2.11], [5.97, 0.1, 4.19], [10.15, 3.38, 0.7], [6.61, 5.87, 2.06], [8.18, 4.87, 4.24], [10.52, 8.43, 6.61], [0.29, 7.2, 0.8], [4.44, 4.8, 0.42], [6.84, 8.69, 6.35], [7.91, 7.85, 3.23], [3.6, 10.53, 2.51], [1.91, 3.98, 6.86], [8.2, 0.96, 2.47], [5.93, 0.44, 1.43], [9.7, 0.1, 7.64], [5.63, 1.68, 9.31], [0.91, 8.57, 9.19], [4.18, 5.58, 6.02], [7.65, 3.2, 8.04], [5.28, 8.09, 2.73], [2.81, 6.91, 10.46], [8.51, 1.39, 10.18], [0.65, 5.29, 9.53], [3.8, 2.37, 0.69], [2.14, 6.17, 4.87], [0.4, 4.16, 4.45], [2.08, 0.03, 7.96], [10.53, 7.29, 4.15], [6.59, 3.59, 0.05], [6.06, 6.58, 4.8], [0.66, 0.68, 9.89], [2.66, 2.95, 3.43], [5.99, 2.86, 3.08], [0.54, 1.44, 6.13], [3.78, 10.38, 10.06], [8.78, 2.47, 5.47], [8.16, 5.91, 10.44], [6.13, 3.76, 5.88], [9.83, 5.61, 2.58], [9.67, 4.83, 6.79]], "Si": [[6.97, 7.15, 6.03], [6.72, 7.52, 2.23]], "Zr": [[3.27, 4.06, 2.02], [2.93, 10.25, 6.15], [1.81, 2.73, 5.2], [7.82, 10.27, 0.61]]}}, "density": {"method": "The volume that VASP's r²SCAN+rVV10 gave after the learned potential's quench.", "known_error": "It was 4% from the measured density (root mean square) in 45 oxide glasses and dense films.", "g_per_cm3": 4.05}, "thermal_conductivity": {"method": "Calculated by the harmonic theory of Allen and Feldman, in r²SCAN+rVV10 without spin, by our plane-wave PAW DFT code. That relaxed the cell's atoms again at its volume, to 0.003 eV/Å, and found its force constants by perturbation theory, at 500 eV and Γ. They were interpolated to 4×4×4 wavevectors, with the long-ranged forces of the Born charges. A mode's diffusivity sums its couplings to the others by the heat flux, and we gave that sum's delta function a Gaussian's standard deviation of 1.5 meV, which is four spacings of the lower half of the modes. The modes have Bose–Einstein statistics, and the structure is frozen at every temperature. Anharmonicity, the long free paths of sound waves, any electrons' heat and a film's interfaces are left out.", "known_error": "It usually reads low, and it failed its check on films. For about 55 bulk oxide glasses at room temperature, it gave a median 0.8 of the measured value, and 0.65 to 1.1 for eight in ten. About a quarter of those were measured as diffusivities, which we multiplied by our own heat capacities. For 19 oxide and nitride films the median was 0.8 too, but that range was 0.5 to 1.6, and it predicted the changes between one laboratory's films no better than assuming none. In–Zn and In–Ga–Zn oxides read 0.45 to 0.75, and no oxide of Hf or Zr could be checked. Other temperatures are nearly unchecked, and the cold values can be much lower still, as Si₃N₄'s was at 100 K.", "at_300_k_w_per_m_k": 1.07, "along_x_y_and_z_at_300_k_w_per_m_k": [1.11, 1.03, 1.06], "by_temperature_w_per_m_k": {"100 K": 0.421, "150 K": 0.651, "200 K": 0.831, "250 K": 0.966, "300 K": 1.07, "400 K": 1.2, "500 K": 1.27, "600 K": 1.32}}, "dielectric_response": {"method": "Perturbation theory in r²SCAN+rVV10 by our DFT code, on a shifted 2×2×2 mesh, with the ions' part from the harmonic modes at Γ. One soft mode can dominate that part in a cell.", "known_error": "These weren't themselves checked against measurements. In 356 oxide cells both constants were a median 2% above those of a method in VASP, whose static constant erred by about 25% against measured oxides. That one was 1.6 to 1.8 times too high for five of nine films with much La or Zr, and only 0.4 to 0.6 of the four highest measured constants, those of Nb₂O₅, SrTa₂O₆, LaLuO₃ and a bismuth borate.", "electronic_dielectric_constant": 3.07, "static_dielectric_constant": 9.1, "mean_born_charges_e": {"Al": 2.81, "Hf": 4.57, "O": -1.97, "Si": 3.22, "Zr": 4.64}}, "run_times": ["r²SCAN+rVV10 relaxation, perturbation theory with a field and Allen–Feldman sums in our DFT code (100 atoms): 448 s on 16 vCPUs (AMD EPYC)."]}